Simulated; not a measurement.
{"material": "amorphous Ge₃₄Sb₃₄Se₃₂", "nominal_atomic_percent": {"Ge": 34.0, "Sb": 34.0, "Se": 32.0}, "how_its_cells_were_made": "A learned potential (a NEP) cooled 6 melts of about 100 atoms (starting temperature 1200 K) at 0.7 K/ps, under 0.3 GPa, and another, PET-MAD, annealed them. VASP, in r²SCAN+rVV10 without spin, then relaxed each glass's atoms and volume at 0 K. The melts were cooled under a load, which was chosen to bring six trial glasses near their measured densities. So fast a quench leaves more disorder than a real glass has, and the composition may really crystallise or unmix.", "cells": 6, "density": {"method": "The volume that VASP's r²SCAN+rVV10 gave after the learned potential's quench.", "known_error": "It was about 4% under the measured density in 32 chalcogenide glasses and films.", "g_per_cm3": 5.39}, "thermal_conductivity": {"method": "Calculated by the harmonic theory of Allen and Feldman, in r²SCAN+rVV10 without spin, by our plane-wave PAW DFT code. That relaxed each cell's atoms again at its volume, to 0.003 eV/Å, and found its force constants by perturbation theory, at 300 eV and Γ. They were interpolated to 4×4×4 wavevectors, with the long-ranged forces of the Born charges. Those forces are left out in cells 1, 3 and 6, where the filled and empty levels at that k-point, which may be a defect's, lie within 0.5 eV, and the levels there are smeared by 0.05 eV. A mode's diffusivity sums its couplings to the others by the heat flux, and we gave that sum's delta function a Gaussian's standard deviation of 0.38 to 0.4 meV, which is four spacings of the lower half of the modes. The modes have Bose–Einstein statistics, and the structure is frozen at every temperature. Anharmonicity, the long free paths of sound waves, any electrons' heat and a film's interfaces are left out.", "known_error": "It usually reads low, and it failed its check on changes. For about 35 chalcogenide glasses and films at room temperature, it gave a median of about 0.75 of the measured value, and 0.6 to 1.15 for eight in ten. Most bulk selenides read about 0.7, as did Ge₂Sb₂Te₅, the best-measured film, while one laboratory's films and two Te-rich glasses mostly read high. It followed the changes among bulk Ge–Ga–Se glasses, but among like tellurides it did worse than assuming none. Other temperatures are unchecked, and many such glasses soften or crystallise below 600 K.", "numerical_tests": "In tests on about ten chalcogenide cells, another k-point moved the value at 300 K by up to 4%, and the recommended 500 eV by about 1% at most. Leaving out the Born charges' forces lowered it by 2 to 6%. VASP's force constants, with our own sum, gave 7% more in one cell. Twice the atoms moved GeSe₂'s by −1 ± 3%.", "at_300_k_w_per_m_k": 0.179, "its_standard_error_over_the_cells": 0.003, "by_cell_at_300_k_w_per_m_k": {"1": 0.184, "2": 0.182, "3": 0.171, "4": 0.18, "5": 0.189, "6": 0.17}, "thermal_diffusivity_at_300_k_mm2_per_s": 0.127, "by_temperature_w_per_m_k": {"100 K": 0.164, "150 K": 0.173, "200 K": 0.177, "250 K": 0.178, "300 K": 0.179, "400 K": 0.18, "500 K": 0.181, "600 K": 0.181}}, "minimum_thermal_conductivity": {"method": "Cahill and Pohl's formula, for comparison, with the speeds of sound from Voigt's averages of VASP's r²SCAN+rVV10 elastic constants. For those a learned potential proposed how the ions follow a strain.", "known_error": "It reads high. For about 35 chalcogenides, the value at 300 K was a median 1.3 times the measured one, and 1.1 to 2.1 for eight in ten. Such cells' Young's moduli average about 14% under the measured ones, so the speeds are probably a little low.", "longitudinal_and_transverse_speeds_km_per_s": [2.89, 1.64], "at_300_k_w_per_m_k": 0.36, "at_high_temperature_w_per_m_k": 0.37}, "thermodynamics": {"method": "Our harmonic sums over the same r²SCAN+rVV10 modes of our DFT code, at constant volume.", "known_error": "They weren't checked against measurements. They leave out anharmonicity, expansion, the glass transition and the configurational entropy.", "heat_capacity_j_per_g_k": {"100 K": 0.2, "150 K": 0.234, "200 K": 0.249, "250 K": 0.257, "300 K": 0.262, "400 K": 0.267, "500 K": 0.269, "600 K": 0.27}, "vibrational_entropy_at_300_k_j_per_k_and_mole_of_atoms": 42.0, "zero_point_energy_mev_per_atom": 24.3}, "vibrations": {"method": "Our sums over the same harmonic r²SCAN+rVV10 modes and Allen–Feldman diffusivities of our DFT code, with the cells pooled. A participation ratio is 1 where all atoms share a mode's energy equally.", "known_error": "They weren't checked against measurements. In four cells of various glasses, VASP's wavenumbers agreed within about 5 cm⁻¹ (root mean square). So small a cell describes the lowest band poorly, and overstates a localised mode's participation ratio.", "columns": ["per cent of the modes", "their mean diffusivity in mm²/s", "per cent of the conductivity at 300 K", "their mean participation ratio at Γ", "per cent of the infrared intensity at Γ, by the Born charges of cells 2, 4 and 5"], "by_wavenumber_per_cm": {"0 to 20": [1.1, 0.851, 7.7, 0.25, 0.3], "20 to 40": [7.3, 0.347, 20.7, 0.45, 3.8], "40 to 60": [12.1, 0.251, 24.7, 0.49, 4.5], "60 to 80": [13.1, 0.195, 20.7, 0.49, 6.9], "80 to 100": [10.4, 0.133, 11.1, 0.43, 7.2], "100 to 120": [6.8, 0.087, 4.7, 0.32, 5.7], "120 to 140": [5.8, 0.054, 2.5, 0.23, 6.3], "140 to 160": [8.0, 0.042, 2.6, 0.2, 9.6], "160 to 180": [6.9, 0.036, 1.9, 0.17, 13.3], "180 to 200": [6.5, 0.024, 1.2, 0.13, 11.3], "200 to 220": [6.3, 0.017, 0.8, 0.1, 9.3], "220 to 240": [5.9, 0.016, 0.7, 0.1, 7.7], "240 to 260": [5.2, 0.012, 0.5, 0.09, 8.0], "260 to 280": [3.3, 0.008, 0.2, 0.07, 3.6], "280 to 300": [1.4, 0.002, 0.0, 0.03, 2.3], "300 to 320": [0.1, 0.0, 0.0, 0.03, 0.4]}}, "dielectric_response": {"method": "Perturbation theory in r²SCAN+rVV10 by our DFT code, on one shifted k-point, with the ions' part from the harmonic modes at Γ. One soft mode can dominate that part in a cell, so these are medians over cells 2, 4 and 5.", "known_error": "These weren't checked against measurements, and defect levels in a quenched cell's gap can inflate them. In 99 chalcogenide cells the electronic constant was a median 6% above that of a method in VASP, and the static one 9%. In cells 2, 4 and 5, the program warned that the k-points may be too few for this response.", "electronic_dielectric_constant": 20.1, "static_dielectric_constant": 37.1, "mean_born_charges_e": {"Ge": 1.52, "Sb": 0.74, "Se": -2.47}}, "run_times": ["r²SCAN+rVV10 relaxation, perturbation theory and Allen–Feldman sums in our DFT code, 3 runs (100 atoms): 864 to 967 s each on 16 vCPUs (AMD EPYC).", "r²SCAN+rVV10 relaxation, perturbation theory with a field and Allen–Feldman sums in our DFT code, 3 runs (100 atoms): 956 to 1,220 s each on 16 vCPUs (AMD EPYC)."]}